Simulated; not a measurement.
{"formula": "Sc6CrTe2", "space_group": "P-62m", "property": "plasma frequency and Fermi velocity", "method": {"name": "r²SCAN", "program": "The DFT code and BoltzTraP2 26.3.1", "known_error": "In our tests on 28 metals, its plasma frequencies missed the measured ones by 13% in the median and were mostly too high, most of all in the magnets Fe and FeSn, at 1.7 and 2.6 times the measured."}, "notes": ["BoltzTraP2 interpolated the bands from 297 irreducible k-points. The sums over the Fermi surface are at 300 K, without spin–orbit coupling. The plasma frequency is Drude's, unscreened. All electrons are taken to have one mean free path λ, which isn't calculated. Correlations that make electrons heavier are left out.", "These are the figures of the magnetic order that is given, and can change much with that order.", "The remaining notes are on the crystal's structure and ground state.", "r²SCAN can give a metal moments that are too large, or that the real one lacks, and can choose the wrong order.", "r²SCAN puts the magnetic metals Cr, Fe and Co too low in energy beside many of their compounds, so this crystal's energy above the hull may be too high."], "values": {"plasma_frequency_eV": 1.31, "rms_fermi_velocity_1e5_m_per_s": 1.61, "resistivity_times_mean_free_path_1e-16_ohm_m2": 47.2, "lowest_plasma_frequency_eV": 1.16, "highest_plasma_frequency_eV": 1.58, "resistivity_times_mean_free_path_along_best_axis_1e-16_ohm_m2": 33.4, "resistivity_times_mean_free_path_along_worst_axis_1e-16_ohm_m2": 59.4}, "structure": {"cell": {"a": 7.7, "c": 3.974}, "sites": [["Sc", "3f", 0.3952, 0, 0], ["Sc", "3g", 0.7607, 0, 0.5], ["Cr", "1a", 0, 0, 0], ["Te", "2d", "1/3", "2/3", 0.5]], "relaxed_in": "r²SCAN", "starting_structure": "a calculated one from the Alexandria database"}, "ground_state": {"method": "r²SCAN", "program": "dft", "energy_above_hull_meV_per_atom": 7, "magnetic_order": "antiferromagnetic"}, "notes_on_the_results": {"notes": ["The plasma frequency is 1.16 eV in the ab plane and 1.58 along c, with a root mean square of 1.31. On their own k-mesh, these sums have 0.58 states per eV and atom at the Fermi level.", "The resistivity times λ is 59.4 × 10⁻¹⁶ Ω m² in the ab plane and 33.4 along c, with a harmonic mean of 47.2."]}, "run_times": {"this_property": ["r²SCAN single point with band energies, 7 runs (18 atoms, 7×7×7 k-mesh, spin-polarised): from 49 s (bands at 28 k-points) to 2.9 min (bands at 320 k-points) on 16 vCPUs (AMD EPYC), summing to 13 min.", "BoltzTraP2, band interpolation and Boltzmann transport, 4 runs (18 atoms, 20 bands): from 3 s (28 irreducible k-points) to 5 s (297 irreducible k-points) on 4 vCPUs (AMD EPYC), summing to 17 s.", "Together these used 3.4 vCPU-hours."]}}